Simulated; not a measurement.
{"series": "Wet etching of SiH₂(OH)–SbH₂, with 3 further water molecules", "what_changes": "the etchant", "about": "These values are gathered from the members' own records, and the series may have further members that aren't given here. A pair of members is compared in the methods that have both. The methods disagree on it if two put it in opposite orders, each by more than any stated margin, and it's otherwise too close to tell if one is within that margin. Signs are counted likewise. A percentage is null where the mean size is within the margin. Agreement between methods doesn't show that they're right.", "quantities": [{"quantity": "the free-energy barrier at 25 °C, in kJ/mol, as the largest rise from the separate reactants, their complex or an intermediate", "methods_and_checks": ["Each cluster is a free molecule, whose name gives the bond that breaks after a dash, or as atoms 1 and 2 of its SMILES, and one step's rate isn't a film's etch rate. The functionals' values are def2-TZVPD single points by PySCF 2.15.1, in SMD water unless another continuum is named, on B3LYP-D4's structures, which a learned potential proposed, and with B3LYP-D4's vibrations. Any CCSD(T) is Psi4 1.11's DLPNO, with MP2's correction to the basis limit and ωB97M-V's solvation. The separate reactants are the cluster alone, and the etchant with its waters, each at 1 mol/L but for water, which is pure. Every method's barrier is along the path whose top is the lowest found by ωB97M-V, though it may start from a minimum beside that path, and every method's highest free energy is on that same path, which needn't be the lowest by the other methods. These calculations missed their check against measurements. ωB97M-V's barriers are 13 kJ/mol (17%) off on average for molecules in water, and order 49 of 53 clearly different pairs rightly, but its differences are about as far off as the measured ones are large. Against films' etch rates it's 27 kJ/mol (30%) off for Si, Ge and their compounds, and 44 (54%) too low for metals' oxides. It orders only 24 of 35 clear pairs of films rightly, and wrongly makes nitride faster than silica in dilute HF, and Ge slower than Si in H₂O₂.", {"for": ["OH⁻", "H₃O⁺ (hydrolysis)", "water, helped by H₃PO₄", "water, helped by NH₃", "OH⁻ with N(CH₃)₄⁺"], "about": "Water's own path also runs in such a bath, so a barrier above water's doesn't mean that this etchant slows the step."}, {"for": ["H₃O⁺ (hydrolysis)"], "about": "H₃O⁺ has to stay beside the bond, and one of its own few waters attacks, so its barrier is probably higher than in a bath. "}, {"for": ["HF with H₃O⁺", "F⁻ with NH₄⁺", "HF₂⁻ with NH₄⁺", "OH⁻ with N(CH₃)₄⁺", "H₂O₂ with HF, as an oxidant", "H₂O₂ with F⁻, as an oxidant", "H₂O₂ with NH₃, as an oxidant", "H₂O₂ with HCl, as an oxidant", "peracetic acid with HF, as an oxidant", "H₂SO₅, as an oxidant"], "about": "The etchant's parts start together, and the cost of bringing them together from a dilute bath is left out."}, {"for": ["H₂O₂, as an oxidant", "peracetic acid, as an oxidant", "H₂O₂ with HF, as an oxidant", "H₂O₂ with F⁻, as an oxidant", "H₂O₂ with NH₃, as an oxidant", "H₂O₂ with HCl, as an oxidant", "peracetic acid with HF, as an oxidant", "H₂SO₅, as an oxidant"], "about": "In our oxidations by peroxides, ωB97M-V is on average 14 kJ/mol (about 12% of the barrier) above CCSD(T) at 100 highest saddles whose O–O is over 1.7 Å, by up to 49, but on average level with it at 292 shorter ones. So a barrier with a long O–O is probably too high, and its choice between two mechanisms with unlike O–O lengths is unreliable."}, {"for": ["H₂O₂, as an oxidant", "peracetic acid, as an oxidant", "H₂O₂ with HF, as an oxidant", "H₂O₂ with F⁻, as an oxidant", "H₂O₂ with NH₃, as an oxidant", "H₂O₂ with HCl, as an oxidant", "peracetic acid with HF, as an oxidant", "H₂SO₅, as an oxidant", "ClO⁻, as an oxidant"], "about": "The products' complex is the lowest oxidised form that was found, which may lie further steps beyond the last saddle."}, {"for": ["ClO⁻, as an oxidant"], "about": "The search sought only the transfer of the oxidant's O, and not of its Cl, which may be much faster."}], "members": [{"member": "water", "note": "Direct.", "ωB97M-V": 62.2, "PBE0-D3(BJ)": 60.4, "r²SCAN-D4": 55.7, "LC-ωPBE-D3(BJ)": 66.2, "CCSD(T)": 69.7, "ωB97M-V in C-PCM": 59.2}, {"member": "OH⁻", "note": "Associative.", "ωB97M-V": 52.1, "PBE0-D3(BJ)": 57.6, "r²SCAN-D4": 53.5, "LC-ωPBE-D3(BJ)": 54.1, "CCSD(T)": 61.0, "ωB97M-V in C-PCM": 51.3}, {"member": "H₃O⁺ (hydrolysis)", "note": "Associative.", "PBE0-D3(BJ)": 104.9, "r²SCAN-D4": 107.5, "LC-ωPBE-D3(BJ)": 99.3, "CCSD(T)": 114.2, "ωB97M-V in C-PCM": 125.9}, {"member": "HF", "note": "Associative.", "ωB97M-V": 55.8, "PBE0-D3(BJ)": 55.5, "r²SCAN-D4": 49.3, "LC-ωPBE-D3(BJ)": 55.1, "CCSD(T)": 70.6}, {"member": "F⁻", "note": "Associative.", "ωB97M-V": 41.6, "PBE0-D3(BJ)": 46.7, "r²SCAN-D4": 41.8, "LC-ωPBE-D3(BJ)": 47.4, "CCSD(T)": 47.8, "ωB97M-V in C-PCM": 36.2}, {"member": "HF₂⁻", "note": "Associative. Its record lists a doubt.", "ωB97M-V": 57.7, "PBE0-D3(BJ)": 56.8, "r²SCAN-D4": 52.7, "LC-ωPBE-D3(BJ)": 59.3, "CCSD(T)": 67.3, "ωB97M-V in C-PCM": 51.5}, {"member": "HF with H₃O⁺", "note": "Associative. Its zero leaves out the coming together of HF and H₃O⁺ from a dilute bath, whose free energy is +21 kJ/mol by ωB97M-V at 1 mol/L, from three waters round each.", "ωB97M-V": 71.2, "PBE0-D3(BJ)": 79.4, "r²SCAN-D4": 78.3, "LC-ωPBE-D3(BJ)": 85.6, "ωB97M-V in C-PCM": 86.6}, {"member": "F⁻ with NH₄⁺", "note": "Associative. Its zero leaves out the coming together of F⁻ and NH₄⁺ from a dilute bath, whose free energy is −6 kJ/mol by ωB97M-V at 1 mol/L, from three waters round each. Its record lists a doubt.", "ωB97M-V": 52.1, "PBE0-D3(BJ)": 51.0, "r²SCAN-D4": 51.2, "LC-ωPBE-D3(BJ)": 53.4, "ωB97M-V in C-PCM": 43.7}, {"member": "HF₂⁻ with NH₄⁺", "note": "Associative. Its zero leaves out the coming together of HF₂⁻ and NH₄⁺ from a dilute bath, whose free energy is +11 kJ/mol by ωB97M-V at 1 mol/L, from three waters round each.", "ωB97M-V": 48.7, "PBE0-D3(BJ)": 49.8, "r²SCAN-D4": 45.3, "LC-ωPBE-D3(BJ)": 47.6, "ωB97M-V in C-PCM": 49.8}, {"member": "water, helped by H₃PO₄", "note": "Direct.", "ωB97M-V": 76.0, "PBE0-D3(BJ)": 70.1, "r²SCAN-D4": 68.0, "LC-ωPBE-D3(BJ)": 78.1, "ωB97M-V in C-PCM": 75.1}, {"member": "water, helped by NH₃", "note": "Associative.", "ωB97M-V": 54.7, "PBE0-D3(BJ)": 50.9, "r²SCAN-D4": 45.5, "LC-ωPBE-D3(BJ)": 56.4, "ωB97M-V in C-PCM": 49.6}, {"member": "OH⁻ with N(CH₃)₄⁺", "note": "Direct. Its zero leaves out the coming together of C₄H₁₂N⁺ and OH⁻ from a dilute bath, whose free energy is +6 kJ/mol by ωB97M-V at 1 mol/L, from three waters round each.", "ωB97M-V": 56.7, "PBE0-D3(BJ)": 56.9, "r²SCAN-D4": 53.1, "LC-ωPBE-D3(BJ)": 56.9, "ωB97M-V in C-PCM": 45.9}, {"member": "NH₂O⁻", "note": "Associative.", "ωB97M-V": 35.4, "PBE0-D3(BJ)": 37.2, "r²SCAN-D4": 34.0, "LC-ωPBE-D3(BJ)": 37.4, "CCSD(T)": 40.6, "ωB97M-V in C-PCM": 39.4}, {"member": "H₂O₂, as an oxidant", "note": "Oxidation in several steps.", "ωB97M-V": 85.5, "PBE0-D3(BJ)": 79.5, "LC-ωPBE-D3(BJ)": 107.4, "CCSD(T)": 88.0, "ωB97M-V in C-PCM": 88.8}, {"member": "peracetic acid, as an oxidant", "note": "Oxidation in several steps.", "ωB97M-V": 86.2, "PBE0-D3(BJ)": 74.2, "LC-ωPBE-D3(BJ)": 95.9, "ωB97M-V in C-PCM": 94.8}, {"member": "H₂O₂ with HF, as an oxidant", "note": "Oxidation in one step. Its zero leaves out the coming together of HF and H₂O₂ from a dilute bath, whose free energy is +10 kJ/mol by ωB97M-V at 1 mol/L, from three waters round each.", "ωB97M-V": 91.4, "PBE0-D3(BJ)": 81.0, "LC-ωPBE-D3(BJ)": 103.3, "ωB97M-V in C-PCM": 94.4}, {"member": "H₂O₂ with F⁻, as an oxidant", "note": "Oxidation in several steps. Its zero leaves out the coming together of F⁻ and H₂O₂ from a dilute bath, whose free energy is −6 kJ/mol by ωB97M-V at 1 mol/L, from three waters round each. Its record lists a doubt.", "ωB97M-V": 85.5, "PBE0-D3(BJ)": 81.1, "LC-ωPBE-D3(BJ)": 113.1, "ωB97M-V in C-PCM": 68.7}, {"member": "H₂O₂ with NH₃, as an oxidant", "note": "Oxidation in several steps. Its zero leaves out the coming together of NH₃ and H₂O₂ from a dilute bath, whose free energy is +3 kJ/mol by ωB97M-V at 1 mol/L, from three waters round each.", "ωB97M-V": 48.4, "PBE0-D3(BJ)": 52.3, "r²SCAN-D4": 42.1, "LC-ωPBE-D3(BJ)": 50.5, "ωB97M-V in C-PCM": 58.6}, {"member": "H₂O₂ with HCl, as an oxidant", "note": "Oxidation in several steps. Its zero leaves out the coming together of Cl⁻, H₃O⁺ and H₂O₂ from a dilute bath, whose free energy is +42 kJ/mol by ωB97M-V at 1 mol/L, from three waters round each.", "ωB97M-V": 95.7, "PBE0-D3(BJ)": 78.9, "LC-ωPBE-D3(BJ)": 113.6, "ωB97M-V in C-PCM": 95.6}, {"member": "peracetic acid with HF, as an oxidant", "note": "Oxidation in one step. Its zero leaves out the coming together of C₂H₄O₃ and HF from a dilute bath, whose free energy is +7 kJ/mol by ωB97M-V at 1 mol/L, from three waters round each.", "ωB97M-V": 76.4, "PBE0-D3(BJ)": 67.6, "LC-ωPBE-D3(BJ)": 73.2, "ωB97M-V in C-PCM": 81.6}, {"member": "H₂SO₅, as an oxidant", "note": "Oxidation in one step. Its zero leaves out the coming together of HSO₅⁻ and H₃O⁺ from a dilute bath, whose free energy is +20 kJ/mol by ωB97M-V at 1 mol/L, from three waters round each. Its record lists a doubt.", "ωB97M-V": 67.4, "LC-ωPBE-D3(BJ)": 65.6, "ωB97M-V in C-PCM": 63.4}, {"member": "ClO⁻, as an oxidant", "note": "Oxidation in one step.", "ωB97M-V": 35.6, "PBE0-D3(BJ)": 43.0, "r²SCAN-D4": 32.0, "LC-ωPBE-D3(BJ)": 43.9, "CCSD(T)": 38.2}]}, {"quantity": "the path's highest free energy above the separate reactants at 25 °C, in kJ/mol", "methods_and_checks": ["Each cluster is a free molecule, whose name gives the bond that breaks after a dash, or as atoms 1 and 2 of its SMILES, and one step's rate isn't a film's etch rate. The functionals' values are def2-TZVPD single points by PySCF 2.15.1, in SMD water unless another continuum is named, on B3LYP-D4's structures, which a learned potential proposed, and with B3LYP-D4's vibrations. Any CCSD(T) is Psi4 1.11's DLPNO, with MP2's correction to the basis limit and ωB97M-V's solvation. The separate reactants are the cluster alone, and the etchant with its waters, each at 1 mol/L but for water, which is pure. Every method's barrier is along the path whose top is the lowest found by ωB97M-V, though it may start from a minimum beside that path, and every method's highest free energy is on that same path, which needn't be the lowest by the other methods. These calculations missed their check against measurements. ωB97M-V's barriers are 13 kJ/mol (17%) off on average for molecules in water, and order 49 of 53 clearly different pairs rightly, but its differences are about as far off as the measured ones are large. Against films' etch rates it's 27 kJ/mol (30%) off for Si, Ge and their compounds, and 44 (54%) too low for metals' oxides. It orders only 24 of 35 clear pairs of films rightly, and wrongly makes nitride faster than silica in dilute HF, and Ge slower than Si in H₂O₂.", {"for": ["OH⁻", "H₃O⁺ (hydrolysis)", "water, helped by H₃PO₄", "water, helped by NH₃", "OH⁻ with N(CH₃)₄⁺"], "about": "Water's own path also runs in such a bath, so a barrier above water's doesn't mean that this etchant slows the step."}, {"for": ["H₃O⁺ (hydrolysis)"], "about": "H₃O⁺ has to stay beside the bond, and one of its own few waters attacks, so its barrier is probably higher than in a bath. "}, {"for": ["HF with H₃O⁺", "F⁻ with NH₄⁺", "HF₂⁻ with NH₄⁺", "OH⁻ with N(CH₃)₄⁺", "H₂O₂ with HF, as an oxidant", "H₂O₂ with F⁻, as an oxidant", "H₂O₂ with NH₃, as an oxidant", "H₂O₂ with HCl, as an oxidant", "peracetic acid with HF, as an oxidant", "H₂SO₅, as an oxidant"], "about": "The etchant's parts start together, and the cost of bringing them together from a dilute bath is left out."}, {"for": ["H₂O₂, as an oxidant", "peracetic acid, as an oxidant", "H₂O₂ with HF, as an oxidant", "H₂O₂ with F⁻, as an oxidant", "H₂O₂ with NH₃, as an oxidant", "H₂O₂ with HCl, as an oxidant", "peracetic acid with HF, as an oxidant", "H₂SO₅, as an oxidant"], "about": "In our oxidations by peroxides, ωB97M-V is on average 14 kJ/mol (about 12% of the barrier) above CCSD(T) at 100 highest saddles whose O–O is over 1.7 Å, by up to 49, but on average level with it at 292 shorter ones. So a barrier with a long O–O is probably too high, and its choice between two mechanisms with unlike O–O lengths is unreliable."}, {"for": ["H₂O₂, as an oxidant", "peracetic acid, as an oxidant", "H₂O₂ with HF, as an oxidant", "H₂O₂ with F⁻, as an oxidant", "H₂O₂ with NH₃, as an oxidant", "H₂O₂ with HCl, as an oxidant", "peracetic acid with HF, as an oxidant", "H₂SO₅, as an oxidant", "ClO⁻, as an oxidant"], "about": "The products' complex is the lowest oxidised form that was found, which may lie further steps beyond the last saddle."}, {"for": ["ClO⁻, as an oxidant"], "about": "The search sought only the transfer of the oxidant's O, and not of its Cl, which may be much faster."}], "members": [{"member": "water", "ωB97M-V": 62.2, "PBE0-D3(BJ)": 60.4, "r²SCAN-D4": 55.7, "LC-ωPBE-D3(BJ)": 66.2, "CCSD(T)": 69.7, "ωB97M-V in C-PCM": 59.2}, {"member": "OH⁻", "ωB97M-V": 40.8, "PBE0-D3(BJ)": 44.4, "r²SCAN-D4": 37.8, "LC-ωPBE-D3(BJ)": 45.8, "CCSD(T)": 45.2, "ωB97M-V in C-PCM": 34.8}, {"member": "H₃O⁺ (hydrolysis)", "PBE0-D3(BJ)": 104.9, "r²SCAN-D4": 107.5, "LC-ωPBE-D3(BJ)": 99.3, "CCSD(T)": 114.2, "ωB97M-V in C-PCM": 125.9}, {"member": "HF", "ωB97M-V": 55.8, "PBE0-D3(BJ)": 55.5, "r²SCAN-D4": 49.3, "LC-ωPBE-D3(BJ)": 55.1, "CCSD(T)": 70.6}, {"member": "F⁻", "ωB97M-V": 41.6, "PBE0-D3(BJ)": 46.7, "r²SCAN-D4": 41.8, "LC-ωPBE-D3(BJ)": 47.4, "CCSD(T)": 47.8, "ωB97M-V in C-PCM": 36.2}, {"member": "HF₂⁻", "ωB97M-V": 57.7, "PBE0-D3(BJ)": 56.8, "r²SCAN-D4": 52.7, "LC-ωPBE-D3(BJ)": 59.3, "CCSD(T)": 67.3, "ωB97M-V in C-PCM": 51.5}, {"member": "HF with H₃O⁺", "ωB97M-V": 71.2, "PBE0-D3(BJ)": 79.4, "r²SCAN-D4": 78.3, "LC-ωPBE-D3(BJ)": 85.6, "ωB97M-V in C-PCM": 86.6}, {"member": "F⁻ with NH₄⁺", "ωB97M-V": 52.1, "PBE0-D3(BJ)": 51.0, "r²SCAN-D4": 51.2, "LC-ωPBE-D3(BJ)": 53.4, "ωB97M-V in C-PCM": 43.7}, {"member": "HF₂⁻ with NH₄⁺", "ωB97M-V": 48.7, "PBE0-D3(BJ)": 49.8, "r²SCAN-D4": 45.3, "LC-ωPBE-D3(BJ)": 47.6, "ωB97M-V in C-PCM": 49.8}, {"member": "water, helped by H₃PO₄", "ωB97M-V": 76.0, "PBE0-D3(BJ)": 70.1, "r²SCAN-D4": 68.0, "LC-ωPBE-D3(BJ)": 78.1, "ωB97M-V in C-PCM": 75.1}, {"member": "water, helped by NH₃", "ωB97M-V": 54.7, "PBE0-D3(BJ)": 50.9, "r²SCAN-D4": 45.5, "LC-ωPBE-D3(BJ)": 56.4, "ωB97M-V in C-PCM": 49.6}, {"member": "OH⁻ with N(CH₃)₄⁺", "ωB97M-V": 39.2, "PBE0-D3(BJ)": 38.1, "r²SCAN-D4": 33.1, "LC-ωPBE-D3(BJ)": 40.4, "ωB97M-V in C-PCM": 20.2}, {"member": "NH₂O⁻", "ωB97M-V": 23.7, "PBE0-D3(BJ)": 22.8, "r²SCAN-D4": 19.8, "LC-ωPBE-D3(BJ)": 26.0, "CCSD(T)": 27.3, "ωB97M-V in C-PCM": 17.8}, {"member": "H₂O₂, as an oxidant", "ωB97M-V": 85.5, "PBE0-D3(BJ)": 79.5, "LC-ωPBE-D3(BJ)": 107.4, "CCSD(T)": 88.0, "ωB97M-V in C-PCM": 88.8}, {"member": "peracetic acid, as an oxidant", "ωB97M-V": 86.2, "PBE0-D3(BJ)": 74.2, "LC-ωPBE-D3(BJ)": 95.9, "ωB97M-V in C-PCM": 94.8}, {"member": "H₂O₂ with HF, as an oxidant", "ωB97M-V": 91.4, "PBE0-D3(BJ)": 81.0, "LC-ωPBE-D3(BJ)": 103.3, "ωB97M-V in C-PCM": 94.4}, {"member": "H₂O₂ with F⁻, as an oxidant", "ωB97M-V": 85.5, "PBE0-D3(BJ)": 81.1, "LC-ωPBE-D3(BJ)": 113.1, "ωB97M-V in C-PCM": 68.7}, {"member": "H₂O₂ with NH₃, as an oxidant", "ωB97M-V": 48.4, "PBE0-D3(BJ)": 52.3, "r²SCAN-D4": 42.1, "LC-ωPBE-D3(BJ)": 50.5, "ωB97M-V in C-PCM": 58.6}, {"member": "H₂O₂ with HCl, as an oxidant", "ωB97M-V": 95.7, "PBE0-D3(BJ)": 78.9, "LC-ωPBE-D3(BJ)": 113.6, "ωB97M-V in C-PCM": 95.6}, {"member": "peracetic acid with HF, as an oxidant", "ωB97M-V": 76.4, "PBE0-D3(BJ)": 67.6, "LC-ωPBE-D3(BJ)": 73.2, "ωB97M-V in C-PCM": 81.6}, {"member": "H₂SO₅, as an oxidant", "ωB97M-V": 67.4, "LC-ωPBE-D3(BJ)": 65.6, "ωB97M-V in C-PCM": 63.4}, {"member": "ClO⁻, as an oxidant", "ωB97M-V": 35.6, "PBE0-D3(BJ)": 43.0, "r²SCAN-D4": 32.0, "LC-ωPBE-D3(BJ)": 43.9, "CCSD(T)": 38.2}]}, {"quantity": "the free energy of the whole reaction with the neutral reagent, between separate molecules with no explicit water at 25 °C, in kJ/mol", "methods_and_checks": ["Each cluster is a free molecule, whose name gives the bond that breaks after a dash, or as atoms 1 and 2 of its SMILES, and one step's rate isn't a film's etch rate. The functionals' values are def2-TZVPD single points by PySCF 2.15.1, in SMD water unless another continuum is named, on B3LYP-D4's structures, which a learned potential proposed, and with B3LYP-D4's vibrations. Any CCSD(T) is Psi4 1.11's DLPNO, with MP2's correction to the basis limit and ωB97M-V's solvation. The separate reactants are the cluster alone, and the etchant with its waters, each at 1 mol/L but for water, which is pure.", "Against eight measured equilibria, ωB97M-V's net reactions are 28 kJ/mol (109%) too favourable for the four in which HF replaces a borate's OH, and 6 (47%) off on average for the rest.", {"for": ["HF"], "about": "Against the NBS tables (Wagman et al., J. Phys. Chem. Ref. Data 11, Suppl. 2, 1982), ωB97M-V in SMD hydrates a lone HF 14 kJ/mol (43%) too weakly, and a water 4 kJ/mol (16%) too strongly, which by itself makes the side with HF too high."}], "members": [{"member": "water", "ωB97M-V": -86.1, "PBE0-D3(BJ)": -68.7, "r²SCAN-D4": -81.3, "LC-ωPBE-D3(BJ)": -77.3, "CCSD(T)": -81.2, "ωB97M-V in C-PCM": -90.2}, {"member": "HF", "ωB97M-V": -119.9, "PBE0-D3(BJ)": -100.8, "r²SCAN-D4": -116.6, "LC-ωPBE-D3(BJ)": -110.1, "CCSD(T)": -115.3, "ωB97M-V in C-PCM": -121.6}, {"member": "H₂O₂, as an oxidant", "ωB97M-V": -424.4, "PBE0-D3(BJ)": -401.0, "r²SCAN-D4": -414.3, "LC-ωPBE-D3(BJ)": -417.1, "CCSD(T)": -432.7, "ωB97M-V in C-PCM": -415.2}, {"member": "peracetic acid, as an oxidant", "ωB97M-V": -427.7, "PBE0-D3(BJ)": -402.0, "r²SCAN-D4": -408.2, "LC-ωPBE-D3(BJ)": -421.5, "CCSD(T)": -433.3, "ωB97M-V in C-PCM": -416.6}, {"member": "H₂SO₅, as an oxidant", "ωB97M-V": -446.5, "PBE0-D3(BJ)": -423.1, "r²SCAN-D4": -428.9, "LC-ωPBE-D3(BJ)": -442.8, "CCSD(T)": -452.5, "ωB97M-V in C-PCM": -436.5}], "agreement": {"margin": 4.0, "all methods": {"on_each_member's_sign": {"agree": 5, "disagree": 0}, "on_each_pair's_order": {"agree": 9, "disagree": 1}}, "PBE0-D3(BJ) against ωB97M-V": {"on_each_member's_sign": {"agree": 5, "disagree": 0}, "on_each_pair's_order": {"agree": 9, "disagree": 0, "too_close_to_tell": 1}, "mean_difference": 21.8, "mean_absolute_difference_as_percent_of_the_mean_size": 7.2, "mean_absolute_difference_in_changes_between_members_as_percent_of_their_mean_size": 2.0}, "r²SCAN-D4 against ωB97M-V": {"on_each_member's_sign": {"agree": 5, "disagree": 0}, "on_each_pair's_order": {"agree": 9, "disagree": 0, "too_close_to_tell": 1}, "mean_difference": 11.1, "mean_absolute_difference_as_percent_of_the_mean_size": 3.7, "mean_absolute_difference_in_changes_between_members_as_percent_of_their_mean_size": 4.4}, "LC-ωPBE-D3(BJ) against ωB97M-V": {"on_each_member's_sign": {"agree": 5, "disagree": 0}, "on_each_pair's_order": {"agree": 9, "disagree": 0, "too_close_to_tell": 1}, "mean_difference": 7.16, "mean_absolute_difference_as_percent_of_the_mean_size": 2.4, "mean_absolute_difference_in_changes_between_members_as_percent_of_their_mean_size": 1.4}, "CCSD(T) against ωB97M-V": {"on_each_member's_sign": {"agree": 5, "disagree": 0}, "on_each_pair's_order": {"agree": 9, "disagree": 0, "too_close_to_tell": 1}, "mean_difference": -2.08, "mean_absolute_difference_as_percent_of_the_mean_size": 2.0, "mean_absolute_difference_in_changes_between_members_as_percent_of_their_mean_size": 3.6}, "ωB97M-V in C-PCM against ωB97M-V": {"on_each_member's_sign": {"agree": 5, "disagree": 0}, "on_each_pair's_order": {"agree": 9, "disagree": 0, "too_close_to_tell": 1}, "mean_difference": 4.9, "mean_absolute_difference_as_percent_of_the_mean_size": 2.4, "mean_absolute_difference_in_changes_between_members_as_percent_of_their_mean_size": 4.1}}}]}